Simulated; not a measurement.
{"film": "amorphous Al₃O₃N", "guest": "Ti", "charge": "0", "method": "Plane-wave PAW DFT in our DFT code, at Γ, in fixed periodic cells with one added atom of the guest. Many starts were proposed by a learned potential, and r²SCAN found every structure here, with a cutoff of 330 eV, coarse grids and a held total spin. Energies are single points at those structures, with a free spin and the program's search for lower electronic states, in r²SCAN, r²SCAN+rVV10 and PBEsol at 570 eV, and in HSE06 and DD-PBE0 at 510 eV. (The cutoffs are smooth, and the program's warnings quote their upper ends, 10% higher.) Another method may prefer another site, spin or path than r²SCAN's. DD-PBE0 is PBE0 with 1/ε∞ of exact exchange, here 0.31. A full shell with a wide gap was tested for a magnetic state only in r²SCAN. There is no spin–orbit coupling, and no thermal or zero-point term. A cell's highest filled and lowest empty Kohn–Sham levels are given where they lie at the guest, shifted for its images, which can put them outside the gap.", "cells": "The film is modelled by 6 periodic cells, with no surface, which were chosen from 12 for a low energy and a wide gap. First the learned potential PET-MAD-S 1.6 quenched them from the melt at a median rate of about 60 K/ps, with springs to keep hot anions from pairing. r²SCAN, in an earlier build of our DFT code, then aged each by keeping whichever of over 100 local disturbances lowered it, and r²SCAN+rVV10 relaxed it to zero stress. This record uses 2 of them.", "check_against_measurements": "This film and charge haven't been checked. In the method's main check, which it missed, singly charged ions' barriers in SiO₂ and As₂Se₃ were about a quarter too low. Six looser comparisons were from 56% too low to 31% too high, and four disputed or doubtful measurements were missed by factors of 2 to 9.", "known_errors": "Cells' barriers scatter by a median 21% of their mean. A missed chain leaves a barrier too high, and a missed site too low. Searched twice as hard from another seed, 11 barriers under 2.8 eV moved by a mean of 7% (37% at worst). Higher ones are usually too high: 11 moved by a mean of 12% (39% at worst), mostly downwards. The RPA, at r²SCAN's structures, differed from 113 full shells' barriers by a mean of 4%, and VASP's r²SCAN from 14 barriers by 1%. In cells four times as large, 9 barriers at charge +1 moved by a mean of 1.4%, and 3 other saddles weren't found again. Real films have rarer and deeper traps, and other defects, than a few small cells do.", "film_alone": {"atoms_in_a_cell": {"Al": 48, "N": 16, "O": 48}, "density_g_per_cm3": 3.19, "r²SCAN_permittivity_at_Γ_as_a_median_of_three_cells": {"static": 8.93, "optical": 3.19}, "gap_at_Γ_eV": {"r²SCAN": 3.8, "r²SCAN+rVV10": 3.74, "PBEsol": 3.14, "HSE06": 4.7, "DD-PBE0": 5.99}}, "definitions": "A cell's barrier is the highest top on the lowest chain of hops found that takes the guest from its lowest site to a site at least 10 Å away, and counts from the lowest site. The search, in r²SCAN, pulled the guest from the low sites in many directions, ran elastic bands between some of them, converged the saddles that mattered, and relaxed to both sides of each. The other methods were run only at the first site and r²SCAN's one or two highest tops, so they can miss their own highest. It's that atom's own barrier, with no field and no other defect. The charge is the whole cell's, and the barrier has no correction for its images. The film's strain energy is that of its atoms as they stand, with the guest taken away, over the untouched film. Its lasting change compares the last site with the first, each emptied and relaxed. Two of the film's atoms count as bonded up to 0.33 Å over their covalent radii's sum, unless both are Si, Ge, B or P and they share two or more N, O or C neighbours. A bond is listed as broken or made only if their distance also changes by over 0.5 Å, and a metal's contacts with metals, Si or Ge aren't listed.", "this_charge's_mean_energy_over_the_stablest_at_mid-gap_eV": {"r²SCAN": 2.27, "HSE06": 3.04}, "mean_barrier_eV": {"r²SCAN": 3.12, "r²SCAN+rVV10": 3.13, "PBEsol": 2.84, "HSE06": 3.21, "DD-PBE0": 3.37}, "methods_spread_percent_of_r²SCAN's": 17, "methods_agree_on_the_cells'_order": true, "rates": {"about": "log₁₀ of the rate a second of such a move, from each method's mean barrier, with an assumed prefactor of 10¹³ a second, no field, and the film and the charge unchanged. An error of 0.2 eV is 1.5 powers of ten at 400 °C.", "100 °C": {"r²SCAN": -29.1, "r²SCAN+rVV10": -29.3, "PBEsol": -25.4, "HSE06": -30.4, "DD-PBE0": -32.5, "r²SCAN's_slowest_and_fastest_cells": [-36.8, -21.6]}, "400 °C": {"r²SCAN": -10.4, "r²SCAN+rVV10": -10.4, "PBEsol": -8.3, "HSE06": -11.0, "DD-PBE0": -12.2, "r²SCAN's_slowest_and_fastest_cells": [-14.6, -6.2]}}, "by_cell": {"cell 1": {"search": "8 paths that a learned potential proposed, 604 pulls and 29 bands met 246 sites and 59 converged saddles, in 23,081 force calls, of which the last 4,726 gained little or nothing.", "barrier_eV": {"r²SCAN": 3.69, "r²SCAN+rVV10": 3.68, "PBEsol": 3.26, "HSE06": 3.73, "DD-PBE0": 3.89}, "r²SCAN": {"lowest_site": {"film's_bonds_changed": {"broken": {"Al–O": 10, "Al–N": 3}, "made": {"Al–O": 10}}, "neighbours_Å": "O 2.03, N 2.06, N 2.07, O 2.16, N 2.66", "cell's_moment_μB": 2.0, "guest's_Hirshfeld_moment_μB": 1.35, "highest_filled_level": {"over_the_film's_valence_edge_eV": 2.9, "share_on_the_guest": 0.75}, "film's_strain_energy_eV": 8.35, "atoms_within_3.6_Å_of_the_guest_xyz": "O 1.41 0.07 -1.45; N -0.02 1.31 1.60; N -1.43 -1.43 -0.44; O 1.20 -1.38 1.14; N 0.10 2.49 -0.93; Al 0.96 2.51 0.65; Al -1.90 -0.50 -1.95; Al 1.18 1.70 -2.11; Al -1.70 2.11 1.35; Al -2.79 -0.95 0.73; Al 2.67 -0.74 1.85; Al 2.96 -0.71 -1.39; N -3.09 0.86 1.09; O 2.71 2.03 0.59; Al -1.13 -3.21 -0.82; Al 0.79 -2.95 1.75; O -2.15 -1.53 2.36"}, "highest_top": {"distance_from_the_lowest_site_Å": 7.1, "film's_bonds_changed_since_then": {"broken": {"Al–O": 17, "Al–N": 2}, "made": {"Al–O": 14, "Al–N": 4}}, "neighbours_Å": "O 1.89, O 1.90, O 1.98, N 2.35, Al 2.52, Al 2.53, Al 2.58", "guest's_Bader_charge_e": 1.32, "cell's_moment_μB": 2.0, "guest's_Hirshfeld_moment_μB": 0.96, "highest_filled_level": {"over_the_film's_valence_edge_eV": 2.44, "share_on_the_guest": 0.46}, "lowest_empty_level": {"over_the_film's_valence_edge_eV": 3.44, "share_on_the_guest": 0.26}, "film's_strain_energy_eV": 11.53, "atoms_within_3.6_Å_of_the_guest_xyz": "O -0.94 1.58 -0.43; O -0.95 -1.00 1.30; O 1.57 0.40 1.14; N -1.14 -1.63 -1.25; Al -0.63 -0.32 -2.43; Al 1.86 1.06 -1.34; Al 1.71 -1.45 -1.26; Al -2.21 -1.81 0.31; Al -2.55 1.09 -1.05; Al -1.40 -0.19 2.76; O -3.20 -0.20 -0.03; O 2.55 -1.99 0.15; O -1.85 1.78 1.98; Al 3.17 -0.55 1.04; Al -1.62 3.01 0.57; O 0.36 0.39 3.44; Al 1.79 1.35 2.68; O -2.13 0.62 -2.71; O 2.03 -0.10 -2.87; O 3.44 0.44 -0.66"}, "hops": [{"top_eV": 2.67, "neighbours_at_the_top_Å": "N 1.98, O 2.02, O 2.12, N 2.34, O 2.45, Al 2.58", "next_site_eV": 0.3, "neighbours_there_Å": "O 2.00, N 2.09, O 2.16, N 2.32, O 2.67, Al 2.81", "guest_moves_Å": 2.2, "film's_largest_move_Å": 1.9, "lesser_sites_passed": 4}, {"top_eV": 3.35, "neighbours_at_the_top_Å": "N 1.97, O 2.07, O 2.32, N 2.33, Al 2.66, Al 2.94, Al 3.21", "next_site_eV": 0.89, "neighbours_there_Å": "O 2.05, N 2.09, N 2.22, O 2.26, O 2.40, Al 2.83, Al 2.88", "guest_moves_Å": 0.4, "film's_largest_move_Å": 3.0, "lesser_sites_passed": 2}, {"top_eV": 3.68, "neighbours_at_the_top_Å": "O 2.11, N 2.28, N 2.35, Al 2.47, Al 2.62, Al 2.69, O 2.75, Al 3.20", "next_site_eV": 0.43, "neighbours_there_Å": "O 2.02, O 2.17, O 2.21, O 2.22, O 2.23, O 2.25, Al 2.45", "guest_moves_Å": 5.5, "film's_largest_move_Å": 2.2, "lesser_sites_passed": 5}, {"top_eV": 3.69, "neighbours_at_the_top_Å": "O 1.89, O 1.90, O 1.98, N 2.35, Al 2.52, Al 2.53, Al 2.58", "next_site_eV": 1.55, "neighbours_there_Å": "O 1.95, O 2.08, N 2.16, O 2.36, O 2.44, Al 2.53, O 2.68", "guest_moves_Å": 3.4, "film's_largest_move_Å": 1.9, "lesser_sites_passed": 3}, {"top_eV": 2.77, "neighbours_at_the_top_Å": "O 1.94, O 2.10, N 2.24, O 2.26, O 2.28, O 2.38, Al 2.53, O 2.67", "next_site_eV": 1.54, "neighbours_there_Å": "O 2.01, O 2.12, N 2.18, O 2.27, O 2.32, O 2.34, O 2.38", "guest_moves_Å": 0.6, "film's_largest_move_Å": 2.2, "lesser_sites_passed": 2}, {"top_eV": 3.37, "neighbours_at_the_top_Å": "N 2.10, O 2.14, O 2.17, O 2.30, O 2.32, O 2.44", "next_site_eV": 3.14, "neighbours_there_Å": "O 2.07, O 2.07, O 2.10, N 2.13, Al 2.58", "guest_moves_Å": 1.5, "film's_largest_move_Å": 1.3, "lesser_sites_passed": 4}], "film's_bonds_changed_at_the_end": {"broken": {"Al–O": 15, "Al–N": 1}, "made": {"Al–O": 14, "Al–N": 3}}, "lasting_change_in_the_film_eV": -5.43}}, "cell 2": {"search": "11 paths that a learned potential proposed, 268 pulls and 13 bands met 129 sites and 36 converged saddles, in 10,163 force calls, of which the last 3,699 gained little or nothing.", "barrier_eV": {"r²SCAN": 2.56, "r²SCAN+rVV10": 2.58, "PBEsol": 2.43, "HSE06": 2.68, "DD-PBE0": 2.86}, "r²SCAN": {"lowest_site": {"film's_bonds_changed": {"broken": {"Al–O": 2}, "made": {"Al–O": 1}}, "neighbours_Å": "O 2.07, O 2.15, N 2.29, N 2.59, O 2.62, Al 2.71, Al 2.74", "guest's_Bader_charge_e": 1.29, "cell's_moment_μB": 2.0, "guest's_Hirshfeld_moment_μB": 1.48, "highest_filled_level": {"over_the_film's_valence_edge_eV": 2.58, "share_on_the_guest": 0.64}, "film's_strain_energy_eV": 6.28, "atoms_within_3.6_Å_of_the_guest_xyz": "O -1.77 0.14 1.06; O 0.62 -0.46 2.01; N 1.12 1.45 -1.37; N 2.18 -1.38 -0.15; O -1.73 1.48 -1.29; Al 0.69 -2.59 -0.38; Al 2.36 0.08 -1.36; Al -2.04 -1.82 -0.13; Al -1.02 -0.26 2.64; Al -0.34 2.61 -1.22; Al 2.23 -1.14 1.76; Al -3.11 0.95 -0.13; O -0.63 -0.26 -3.29; O 2.31 2.33 0.78; O -3.30 -0.77 -0.84; O -0.19 2.61 2.33"}, "highest_top": {"distance_from_the_lowest_site_Å": 7.9, "film's_bonds_changed_since_then": {"broken": {"Al–O": 3}, "made": {"Al–O": 3}}, "neighbours_Å": "O 2.00, O 2.04, O 2.15, O 2.19", "guest's_Bader_charge_e": 1.01, "cell's_moment_μB": 2.0, "guest's_Hirshfeld_moment_μB": 1.81, "film's_strain_energy_eV": 2.89, "atoms_within_3.6_Å_of_the_guest_xyz": "O -0.41 -1.92 -0.42; O 1.45 1.39 0.38; O -0.94 1.93 -0.12; O -1.96 -0.02 0.97; Al 1.41 -1.92 -0.99; Al -2.12 -1.54 -0.13; Al -0.99 1.69 1.74; Al 0.37 2.67 -1.14; Al 2.66 0.89 -0.84; N 0.28 0.75 2.83; O 1.53 1.62 -1.97; Al 1.91 1.23 2.07; O -2.51 -0.79 -1.72; N 3.11 -0.93 -0.68"}, "hops": [{"top_eV": 1.81, "neighbours_at_the_top_Å": "O 1.97, O 2.00, Al 2.49, N 2.58, O 2.66, O 2.79", "next_site_eV": 0.84, "neighbours_there_Å": "O 1.97, O 2.01, O 2.04, O 2.35, Al 2.48, O 2.51, O 2.56", "guest_moves_Å": 3.5, "film's_largest_move_Å": 1.4, "lesser_sites_passed": 1}, {"top_eV": 2.55, "neighbours_at_the_top_Å": "O 1.95, O 1.96, O 2.21, Al 2.45", "next_site_eV": 1.13, "neighbours_there_Å": "O 2.08, O 2.21, O 2.25, O 2.30, O 2.35, Al 2.66", "guest_moves_Å": 3.2, "film's_largest_move_Å": 1.4, "lesser_sites_passed": 2}, {"top_eV": 1.52, "neighbours_at_the_top_Å": "O 2.10, O 2.15, O 2.16, O 2.33, O 2.49", "next_site_eV": 1.26, "neighbours_there_Å": "O 2.02, O 2.13, O 2.19, O 2.29, Al 2.51, O 2.56", "guest_moves_Å": 0.1, "film's_largest_move_Å": 1.2}, {"top_eV": 1.58, "neighbours_at_the_top_Å": "O 2.11, O 2.26, O 2.31, O 2.37, Al 2.48, O 2.85", "next_site_eV": 0.84, "neighbours_there_Å": "N 2.17, O 2.18, O 2.32, O 2.44, Al 2.68, O 2.73", "guest_moves_Å": 1.4, "film's_largest_move_Å": 0.6}, {"top_eV": 2.15, "top_is": "the highest point of a pull or a band, as no saddle converged", "neighbours_at_the_top_Å": "O 2.02, O 2.12, O 2.27, O 2.37, Al 2.44, N 2.58, O 2.60", "next_site_eV": 1.6, "neighbours_there_Å": "O 2.02, O 2.06, O 2.22, N 2.29, O 2.48, O 2.67", "guest_moves_Å": 2.1, "film's_largest_move_Å": 1.9, "lesser_sites_passed": 5}, {"top_eV": 2.56, "neighbours_at_the_top_Å": "O 2.00, O 2.04, O 2.15, O 2.19", "next_site_eV": 0.21, "neighbours_there_Å": "O 2.10, O 2.13, N 2.31, N 2.58, Al 2.68, O 2.70, Al 2.78", "guest_moves_Å": 4.1, "film's_largest_move_Å": 0.5, "lesser_sites_passed": 2}], "film's_bonds_changed_at_the_end": {"broken": {"Al–O": 1}, "made": {"Al–O": 1}}, "lasting_change_in_the_film_eV": 0.0}}}, "doubts": ["Some of these results are doubtful; see the notes after them."], "notes_on_the_results": {"doubts": ["At the highest top in cell 2, in r²SCAN, r²SCAN+rVV10, PBEsol, HSE06 and DD-PBE0, an electron lies in the film, away from the guest.", "At the highest top in cell 2, the program questions the state or energy in HSE06 and DD-PBE0 (gap_may_close)."]}, "run_times": ["further relaxations at one charge, in r²SCAN at the searches' cutoff, in our DFT code, 2 runs (113 atoms): 123 to 125 s each on one H100.", "a stretch of the search for hops, in r²SCAN at the searches' cutoff, in our DFT code, 6 runs (113 atoms): 717 to 1,789 s each on one H100.", "searches for saddles and their ends with a learned potential, and not DFT, 4 runs (113 atoms): 708 to 784 s each on one shared H100.", "saddles from proposed paths, in r²SCAN at the searches' cutoff, in our DFT code, 2 runs (113 atoms): 430 to 635 s each on one H100.", "bands that could complete a lower chain, in r²SCAN at the searches' cutoff, in our DFT code, 2 runs (113 atoms): 85 to 109 s each on one H100.", "single points in r²SCAN, with the search for lower states, in our DFT code, 8 runs (112 to 113 atoms): 50 to 775 s each on 8 vCPUs (AMD EPYC 9755).", "single points in r²SCAN, then r²SCAN+rVV10, then PBEsol, with the search for lower states, in our DFT code, 6 runs (113 atoms): 178 to 394 s each on 8 vCPUs (AMD EPYC 9755).", "single points in HSE06, then DD-PBE0, with the search for lower states, in our DFT code, 6 runs (113 atoms): 33 to 53 s each on one H100.", "relaxations of the film with the guest taken out, in r²SCAN at the searches' cutoff, in our DFT code, 2 runs (112 atoms): 199 to 263 s each on 4 vCPUs (AMD EPYC 9755)."]}